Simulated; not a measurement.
{"series": "Core levels of the products of the adsorption of H2S and the thiols, RSH, on bare Mo(110)", "what_changes": "the group R", "about": "These values are gathered from the members' own records, and the series may have further members that aren't given here. A pair of members is compared in the methods that have both. The methods disagree on it if two put it in opposite orders, each by more than any stated margin, and it's otherwise too close to tell if one is within that margin. Signs are counted likewise. A percentage is null where the mean size is within the margin. Agreement between methods doesn't show that they're right.", "quantities": [{"quantity": "S 2p3/2 binding energy from the Fermi level, in eV", "methods_and_checks": ["Plane-wave PAW DFT in VASP 6.6.1, as the difference of total energies with and without a core hole, corrected on a surface for the hole's periodic images. Each functional takes the same structure, which r²SCAN+rVV10 in our DFT code relaxed, mostly from a learned potential's proposal. Each element's binding energies are tied to one measured line, so the functionals' agreement on their size shows little, and it's their changes between members that test them. The runs have a frozen core, and on our test molecules r²SCAN's 2p shifts of Al, Si, P and S were on average 6 to 7% larger than all-electron PySCF's, by up to 0.6 eV, and some metals' were off by as large a share or more. A small shift whose initial- and final-state parts nearly cancel can be off by a larger one. A member with unlike atoms of an element gives the sort that its note names. Unless the quantity names an element, that atom can be of another element from one member to the next, as the one that binds comes first. Outside metals each face has its own zero, its vacuum level, so a change of binding energy between faces includes that of their potentials, and spectra wouldn't show it as it stands. Members can differ in their site and coverage, and their own records have the known errors."], "members": [{"member": "H2S", "note": "2p3/2 of S, bonded to 4 Mo of the surface", "r²SCAN": 161.61, "RPBE": 161.71, "PBEsol": 161.81}, {"member": "MeSH", "note": "2p3/2 of S in CH3S, bonded to C, and to 3 Mo of the surface; its sort is unchecked against measurements", "r²SCAN": 162.86, "RPBE": 162.88, "PBEsol": 162.96}, {"member": "BuSH", "note": "2p3/2 of S in C4H9S, bonded to C, and to 3 Mo of the surface; its sort is unchecked against measurements", "r²SCAN": 162.71, "RPBE": 162.75, "PBEsol": 162.82}, {"member": "HexSH", "note": "2p3/2 of S in C6H13S, bonded to C, and to 4 Mo of the surface; its sort is unchecked against measurements", "r²SCAN": 162.91, "RPBE": 162.94, "PBEsol": 163.02}, {"member": "PhSH", "note": "2p3/2 of S in C6H5S, bonded to C, and to 3 Mo of the surface; its sort is unchecked against measurements", "r²SCAN": 162.82, "RPBE": 162.85, "PBEsol": 162.91}], "agreement": {"margin": 0.1, "all methods": {"on_each_member's_sign": {"agree": 5, "disagree": 0}, "on_each_pair's_order": {"agree": 6, "disagree": 0, "too_close_to_tell": 4}}, "RPBE against r²SCAN": {"on_each_member's_sign": {"agree": 5, "disagree": 0}, "on_each_pair's_order": {"agree": 6, "disagree": 0, "too_close_to_tell": 4}, "mean_difference": 0.044, "mean_absolute_difference_as_percent_of_the_mean_size": 0.0, "mean_absolute_difference_in_changes_between_members_as_percent_of_their_mean_size": 6.2}, "PBEsol against r²SCAN": {"on_each_member's_sign": {"agree": 5, "disagree": 0}, "on_each_pair's_order": {"agree": 6, "disagree": 0, "too_close_to_tell": 4}, "mean_difference": 0.122, "mean_absolute_difference_as_percent_of_the_mean_size": 0.1, "mean_absolute_difference_in_changes_between_members_as_percent_of_their_mean_size": 8.4}}}, {"quantity": "shift of the named atom's line from the free molecule's, in eV", "methods_and_checks": ["Plane-wave PAW DFT in VASP 6.6.1, as the difference of total energies with and without a core hole, corrected on a surface for the hole's periodic images. Each functional takes the same structure, which r²SCAN+rVV10 in our DFT code relaxed, mostly from a learned potential's proposal. Each element's binding energies are tied to one measured line, so the functionals' agreement on their size shows little, and it's their changes between members that test them. The runs have a frozen core, and on our test molecules r²SCAN's 2p shifts of Al, Si, P and S were on average 6 to 7% larger than all-electron PySCF's, by up to 0.6 eV, and some metals' were off by as large a share or more. A small shift whose initial- and final-state parts nearly cancel can be off by a larger one. A member with unlike atoms of an element gives the sort that its note names. Unless the quantity names an element, that atom can be of another element from one member to the next, as the one that binds comes first. Outside metals each face has its own zero, its vacuum level, so a change of binding energy between faces includes that of their potentials, and spectra wouldn't show it as it stands. Members can differ in their site and coverage, and their own records have the known errors."], "members": [{"member": "H2S", "note": "2p3/2 of S, bonded to 4 Mo of the surface; counted from free H2S's S bonded to 2 H", "r²SCAN": -3.96, "RPBE": -4.05, "PBEsol": -3.65}, {"member": "MeSH", "note": "2p3/2 of S in CH3S, bonded to C, and to 3 Mo of the surface; counted from free MeSH's S bonded to H and C; its sort is unchecked against measurements", "r²SCAN": -1.97, "RPBE": -2.13, "PBEsol": -1.81}, {"member": "BuSH", "note": "2p3/2 of S in C4H9S, bonded to C, and to 3 Mo of the surface; counted from free BuSH's S bonded to H and C; its sort is unchecked against measurements", "r²SCAN": -1.7, "RPBE": -1.82, "PBEsol": -1.53}, {"member": "PhSH", "note": "2p3/2 of S in C6H5S, bonded to C, and to 3 Mo of the surface; counted from free PhSH's S bonded to H and C; its sort is unchecked against measurements", "r²SCAN": -1.95, "RPBE": -2.06, "PBEsol": -1.78}], "agreement": {"margin": 0.1, "all methods": {"on_each_member's_sign": {"agree": 4, "disagree": 0}, "on_each_pair's_order": {"agree": 5, "disagree": 0, "too_close_to_tell": 1}}, "RPBE against r²SCAN": {"on_each_member's_sign": {"agree": 4, "disagree": 0}, "on_each_pair's_order": {"agree": 5, "disagree": 0, "too_close_to_tell": 1}, "mean_difference": -0.12, "mean_absolute_difference_as_percent_of_the_mean_size": 5.0, "mean_absolute_difference_in_changes_between_members_as_percent_of_their_mean_size": 3.2}, "PBEsol against r²SCAN": {"on_each_member's_sign": {"agree": 4, "disagree": 0}, "on_each_pair's_order": {"agree": 5, "disagree": 0, "too_close_to_tell": 1}, "mean_difference": 0.202, "mean_absolute_difference_as_percent_of_the_mean_size": 8.5, "mean_absolute_difference_in_changes_between_members_as_percent_of_their_mean_size": 6.6}}}, {"quantity": "shift from the substrate's own line, of a surface atom that the species has changed, in eV", "methods_and_checks": ["Plane-wave PAW DFT in VASP 6.6.1, as the difference of total energies with and without a core hole, corrected on a surface for the hole's periodic images. Each functional takes the same structure, which r²SCAN+rVV10 in our DFT code relaxed, mostly from a learned potential's proposal. Each element's binding energies are tied to one measured line, so the functionals' agreement on their size shows little, and it's their changes between members that test them. The runs have a frozen core, and on our test molecules r²SCAN's 2p shifts of Al, Si, P and S were on average 6 to 7% larger than all-electron PySCF's, by up to 0.6 eV, and some metals' were off by as large a share or more. A small shift whose initial- and final-state parts nearly cancel can be off by a larger one. A member with unlike atoms of an element gives the sort that its note names. Unless the quantity names an element, that atom can be of another element from one member to the next, as the one that binds comes first. Outside metals each face has its own zero, its vacuum level, so a change of binding energy between faces includes that of their potentials, and spectra wouldn't show it as it stands. Members can differ in their site and coverage, and their own records have the known errors."], "members": [{"member": "H2S", "note": "3d5/2 of surface Mo bonded to 10 Mo, and to S of the species", "r²SCAN": -0.07, "RPBE": -0.1, "PBEsol": -0.11}, {"member": "MeSH", "note": "3d5/2 of surface Mo bonded to 10 Mo, and to S of the species; its sort is unchecked against measurements", "r²SCAN": -0.17, "RPBE": -0.19, "PBEsol": -0.19}, {"member": "BuSH", "note": "3d5/2 of surface Mo bonded to 10 Mo, and to S of the species; its sort is unchecked against measurements", "r²SCAN": -0.18, "RPBE": -0.19, "PBEsol": -0.19}, {"member": "HexSH", "note": "3d5/2 of surface Mo bonded to 10 Mo, and to S of the species; its sort is unchecked against measurements", "r²SCAN": -0.17, "RPBE": -0.19, "PBEsol": -0.19}, {"member": "PhSH", "note": "3d5/2 of surface Mo bonded to 10 Mo, and to 3 C of the species; its sort is unchecked against measurements", "r²SCAN": -0.09, "RPBE": -0.11, "PBEsol": -0.1}], "agreement": {"margin": 0.1, "all methods": {"on_each_member's_sign": {"agree": 3, "disagree": 0, "too_close_to_tell": 2}, "on_each_pair's_order": {"agree": 0, "disagree": 0, "too_close_to_tell": 10}}, "RPBE against r²SCAN": {"on_each_member's_sign": {"agree": 3, "disagree": 0, "too_close_to_tell": 2}, "on_each_pair's_order": {"agree": 0, "disagree": 0, "too_close_to_tell": 10}, "mean_difference": -0.02, "mean_absolute_difference_as_percent_of_the_mean_size": 14.7, "mean_absolute_difference_in_changes_between_members_as_percent_of_their_mean_size": null}, "PBEsol against r²SCAN": {"on_each_member's_sign": {"agree": 3, "disagree": 0, "too_close_to_tell": 2}, "on_each_pair's_order": {"agree": 0, "disagree": 0, "too_close_to_tell": 10}, "mean_difference": -0.02, "mean_absolute_difference_as_percent_of_the_mean_size": 14.7, "mean_absolute_difference_in_changes_between_members_as_percent_of_their_mean_size": null}}}, {"quantity": "C 1s binding energy from the Fermi level, in eV", "methods_and_checks": ["Plane-wave PAW DFT in VASP 6.6.1, as the difference of total energies with and without a core hole, corrected on a surface for the hole's periodic images. Each functional takes the same structure, which r²SCAN+rVV10 in our DFT code relaxed, mostly from a learned potential's proposal. Each element's binding energies are tied to one measured line, so the functionals' agreement on their size shows little, and it's their changes between members that test them. The runs have a frozen core, and on our test molecules r²SCAN's 2p shifts of Al, Si, P and S were on average 6 to 7% larger than all-electron PySCF's, by up to 0.6 eV, and some metals' were off by as large a share or more. A small shift whose initial- and final-state parts nearly cancel can be off by a larger one. A member with unlike atoms of an element gives the sort that its note names. Unless the quantity names an element, that atom can be of another element from one member to the next, as the one that binds comes first. Outside metals each face has its own zero, its vacuum level, so a change of binding energy between faces includes that of their potentials, and spectra wouldn't show it as it stands. Members can differ in their site and coverage, and their own records have the known errors."], "members": [{"member": "MeSH", "note": "1s of C in CH3S, bonded to 3 H and S; its sort is unchecked against measurements", "r²SCAN": 284.9, "RPBE": 284.89, "PBEsol": 284.89}, {"member": "BuSH", "note": "1s of C in C4H9S, bonded to 2 H, C and S; its sort is unchecked against measurements", "r²SCAN": 284.82, "RPBE": 284.81, "PBEsol": 284.83}, {"member": "HexSH", "note": "1s of C in C6H13S, bonded to 2 H, C and S; its sort is unchecked against measurements", "r²SCAN": 284.96, "RPBE": 284.93, "PBEsol": 284.97}, {"member": "PhSH", "note": "1s of C in C6H5S, bonded to H and 2 C, and to 2 Mo of the surface; its sort is unchecked against measurements", "r²SCAN": 284.52, "RPBE": 284.54, "PBEsol": 284.65}], "agreement": {"margin": 0.1, "all methods": {"on_each_member's_sign": {"agree": 4, "disagree": 0}, "on_each_pair's_order": {"agree": 4, "disagree": 0, "too_close_to_tell": 2}}, "RPBE against r²SCAN": {"on_each_member's_sign": {"agree": 4, "disagree": 0}, "on_each_pair's_order": {"agree": 4, "disagree": 0, "too_close_to_tell": 2}, "mean_difference": -0.0075, "mean_absolute_difference_as_percent_of_the_mean_size": 0.0, "mean_absolute_difference_in_changes_between_members_as_percent_of_their_mean_size": 10.7}, "PBEsol against r²SCAN": {"on_each_member's_sign": {"agree": 4, "disagree": 0}, "on_each_pair's_order": {"agree": 4, "disagree": 0, "too_close_to_tell": 2}, "mean_difference": 0.035, "mean_absolute_difference_as_percent_of_the_mean_size": 0.0, "mean_absolute_difference_in_changes_between_members_as_percent_of_their_mean_size": 30.0}}}]}